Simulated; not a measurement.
{"formula": "Ga4As3N", "space_group": "P-43m", "property": "surface energy and work function", "of": {"face": "(1 1 0)", "terminations": ["Ga2AsN, with Ga at 1.69 Å beneath it as cut", "Ga, with 2 As at 0.21 Å beneath it as cut"]}, "method": {"name": "r²SCAN on a slab", "program": "dft", "known_error": "In our r²SCAN tests, work functions were 0.2 eV too low on average and up to 0.7 (37 faces of 16 crystals), and five elements' mean surface energies within 21% of measurement; compounds' are untested."}, "notes": ["The surface stress is rough: in our test on one face of a metal, it went from 0.8 to 1.9 N/m with the mesh and the thickness.", "The cut breaks 7.3 Ga–As (2.42 Å) and 2.4 Ga–N (2.07 Å) bonds per nm², for the two new faces together.", "The slab's two sides differ, so its energy and stress are their means, and any pair of numbers is in the order of the terminations.", "The slab is bare and stoichiometric. A learned potential (PET-OMat) chose its cut and starting positions, from which r²SCAN relaxed it, with its middle held. A reconstruction may have been missed, and no other thickness was tried."], "caution": "Some of these results are doubtful; see the notes after them.", "structure": {"cell": {"a": 5.374}, "sites": [["Ga", "4e", 0.2226, 0.2226, 0.2226], ["As", "3c", 0, 0.5, 0.5], ["N", "1a", 0, 0, 0]], "relaxed_in": "r²SCAN", "starting_structure": "an ordered model of a disordered alloy, made by putting other elements into a structure from the Materials Project or the Crystallography Open Database and relaxing it with the learned potential PET-OMat", "slab": {"atoms": 24, "thickness_A": 11.4, "surface_cell": {"a": 5.37, "b": 7.6, "gamma": 90.0}}}, "values": {"mean_surface_energy_J_per_m2": 0.53, "work_function_eV": null, "mean_tensile_surface_stress_averaged_over_directions_N_per_m": 0.7, "outer_atoms_move_out_from_slab_middle_A": [{"Ga": -0.3, "N": -0.38, "As": 0.3}, {"Ga": -0.65}]}, "ground_state": {"method": "r²SCAN", "program": "dft", "energy_above_hull_meV_per_atom": 221, "magnetic_order": "none"}, "notes_on_the_results": {"notes": ["The crystal has next to no gap, but the slab has one of 0.39 eV, and its Fermi level is taken at the middle of that. So its levels are unreliable, and aren't given as values.", "The remaining notes are on the crystal's structure and ground state.", "The ground state's bands, in r²SCAN, touch or overlap only slightly, and that functional can close a real gap."]}, "run_times": {"this_property": ["The learned potential PET-OMat, first guess at the structure, which DFT may not use (8 atoms): 9 s on 4 vCPUs (AMD EPYC).", "The learned potential PET-OMat, screening and relaxations of candidate slabs, 3 runs (at most 112 atoms): from 64 s (1 face) to 4.4 min (9 faces) on 16 vCPUs, summing to 6.6 min.", "r²SCAN relaxation in a fixed cell (24 atoms, 35 k-points, cell with vacuum, 4 steps): 4 s on one H100 GPU.", "r²SCAN relaxation in a fixed cell, 3 runs (cell with vacuum): from 34 s (32 atoms, 25 k-points, 6 steps) to 3.2 min (64 atoms, 15 k-points, 7 steps) on 16 vCPUs (AMD EPYC), summing to 6.8 min.", "r²SCAN single point, 6 runs: from 24 s (32 atoms, 64 k-points, cell with vacuum) to 2.9 min (64 atoms, 40 k-points, cell with vacuum) on 16 vCPUs (AMD EPYC), summing to 9.1 min.", "r²SCAN single point, 2 runs (8 atoms): 70 s (1,344 k-points) and 1.7 min (1,584 k-points) on 4 vCPUs.", "r²SCAN single point with band energies, 2 runs (cell with vacuum): 76 s (24 atoms, 88 k-points, bands at 22 k-points) and 3.1 min (48 atoms, 66 k-points, bands at 18 k-points) on 16 vCPUs (AMD EPYC).", "Together these used 7.4 vCPU-hours and 4 s of an H100.", "These runs were for 4 cuts of its faces together."]}}